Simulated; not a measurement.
{"formula": "TiNbPd6", "space_group": "P4/mmm", "property": "orbital make-up of the electronic states", "method": {"name": "r²SCAN, with Löwdin's projections of the states", "program": "our DFT code", "known_error": "In our tests on 61 crystals, our DFT code and VASP agreed within 0.05 eV on a centre and 1 point on a share nine times in ten, but another choice of orbitals often changes a share by 10 to 60% of itself, and typically moves a centre by 0.1 eV, or by 0.3 for an early metal's d and 0.7 for a metal's p."}, "notes": ["Our DFT code projects the states on free atoms' orbitals, made orthogonal by Löwdin's method, and our own script averages over energy, so counts and shares are approximate.", "A shell's centre is the mean energy of the middle 80% of its filled states, over all its element's atoms, and its marks are the means around their 10% and 90% points. Its count includes its share of the bonds, so a formally empty shell has one too.", "Energies are from the Fermi level, and states are counted down to −12 eV, or −17 for Ti 3d and Nb 4d. A shell may have gaps between its marks, so its centre is a mean and needn't be a level. Weight in a distant band can pull a mark far out, and the centre too.", "Densities of states are of both spins, and are converged to about 5%, except beside narrow peaks and in dips. Those at the Fermi level are averaged over about 0.1 eV, so beside a steep edge they take in its tail.", "The rest of the states lies in shells that aren't named, such as most elements' outer s, or in no orbital, as between the atoms. Most metals' empty p shells aren't projected on, so their neighbours' counts and shares take in part of that weight.", "The remaining notes are on the crystal's structure and ground state.", "r²SCAN can give a metal moments that are too large, or that the real one lacks, and can choose the wrong order."], "values": {"filled_shells": {"Ti 3d": {"electrons_per_atom": 2.7, "centre_eV": -2.81, "lower_mark_eV": -5.5, "upper_mark_eV": -0.2}, "Nb 4d": {"electrons_per_atom": 4.0, "centre_eV": -3.49, "lower_mark_eV": -6.0, "upper_mark_eV": -0.4}, "Pd 4d": {"electrons_per_atom": 9.2, "centre_eV": -3.89, "lower_mark_eV": -5.7, "upper_mark_eV": -1.9}}, "states_at_the_fermi_level_per_eV_per_atom": 0.77, "mean_states_per_eV_per_atom_in_ranges_from_the_fermi_level": {"−1.5 to 0 eV": 0.46, "−0.3 to 0 eV": 0.49, "0 to 0.3 eV": 0.98, "0 to 1.5 eV": 1.28}, "shares_at_the_fermi_level_percent": {"Ti 3d": 36, "Nb 4d": 35, "Pd 4d": 21, "the rest": 8}, "states_at_the_fermi_level_per_eV_per_atom_of_its_element": {"Ti 3d": 2.18, "Nb 4d": 2.16, "Pd 4d": 0.22}}, "structure": {"cell": {"a": 3.925, "c": 7.835}, "sites": [["Ti", "1a", 0, 0, 0], ["Nb", "1b", 0, 0, 0.5], ["Pd", "1c", 0.5, 0.5, 0], ["Pd", "1d", 0.5, 0.5, 0.5], ["Pd", "4i", 0, 0.5, 0.2487]], "relaxed_in": "r²SCAN", "starting_structure": "a calculated one from the Alexandria database"}, "ground_state": {"method": "r²SCAN", "program": "our DFT code", "energy_above_hull_meV_per_atom": 74, "magnetic_order": "antiferromagnetic"}, "notes_on_the_results": {"notes": ["Within 1.5 eV of the Fermi level the density of states, per eV and atom and averaged over about 0.1 eV, is highest (2.01) at +0.70 eV. It stays above half of that from +0.18 to +1.08 eV. Within 1.5 eV of the Fermi level it is lowest (0.087) at −0.60 eV."]}, "run_times": {"this_property": ["Our DFT code, r²SCAN single point with density of states (16 atoms, 245 k-points, 1,296-point k-mesh for the density of states, spin-polarised): 1.9 min on 16 vCPUs (Intel Xeon)."]}}